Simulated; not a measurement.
{"formula": "Sc8NiZn2", "space_group": "C2/m", "property": "relaxed structure and formation energy", "method": {"name": "r²SCAN", "program": "dft", "known_error": "On magnetic metals in our tests, it missed measured formation enthalpies by 0.08 eV per atom and volumes by 2% on average. Its competing phases and elements may have used any of our builds. Put on one zero, their energies agreed within 0.13 meV per atom in nine of ten, but about one magnetic run in fifty ended in another state."}, "notes": ["A learned potential took the relaxation's first steps, and DFT finished it. No distortion of lower symmetry was looked for, except any that an order of spins or orbitals brings, so the crystal may be unstable against one.", "The hull is built from a list of measured and predicted phases of these elements, in the same method. Most of those were relaxed by a learned potential and then loosely by DFT, which in a few left the potential's cell as it was.", "In our tests the cohesive energies of 22 transition metals missed by 0.4 eV per atom on average, and a compound carries its elements' errors in proportion.", "The states at the Fermi level are averaged over about 0.1 eV.", "A label such as Sc1 counts that element's sites, in the structure's order.", "The formation energy is relative to hcp Sc (ferromagnetic in r²SCAN, unlike the real metal; the moments lower that metal by about 40 meV per Sc atom), ferromagnetic fcc Ni and hcp Zn.", "Our list of phases has no other structure of this formula, so none was compared.", "r²SCAN can give a metal moments that are too large, or that the real one lacks, and can choose the wrong order."], "values": {"formation_energy_eV_per_atom": -0.206, "energy_above_hull_meV_per_atom": 64, "cohesive_energy_eV_per_atom": 3.83, "band_gap_eV": 0.0, "states_at_fermi_level_per_eV_per_atom": 0.65, "unenhanced_sommerfeld_coefficient_mJ_per_K2_per_mol_of_atoms": 1.53, "density_g_per_cm3": 4.0, "volume_Å3_per_atom": 20.75, "magnetic_order": "antiferromagnetic", "kind_of_order_is_decided_in_this_method": true, "net_moment_μB_per_formula_unit": 0.0, "dimensions_of_bonding": 3, "is_polar": false, "nearest_neighbours_Å": {"Sc–Ni": 2.65, "Sc–Zn": 2.66}, "neighbours": {"Sc1": "1 Ni at 2.67 Å, 2 Zn at 3.02 Å and 10 Sc at 3.07 to 3.63 Å", "Sc2": "1 Ni at 2.65 Å, 3 Zn (1 at 2.69 and 2 at 2.96 Å) and 9 Sc at 3.11 to 3.68 Å", "Sc3": "3 Zn (1 at 2.66 and 2 at 3.11 Å) and 10 Sc at 3.11 to 3.53 Å", "Sc4": "1 Zn at 2.72 Å, 2 Ni at 2.83 Å and 10 Sc at 3.01 to 3.63 Å", "Ni": "8 Sc (2 at 2.65, 2 at 2.67 and 4 at 2.83 Å) [cube]", "Zn": "9 Sc at 2.66 to 3.11 Å"}, "lowest_mixture_of_other_formulas": [{"formula": "Sc10NiZn3", "space_group": "P6_3/mmc", "share_of_atoms": 0.849, "formation_energy_eV_per_atom": -0.282, "structure_is_by_analogy": true}, {"formula": "Sc3Ni", "space_group": "Pnma", "share_of_atoms": 0.121, "formation_energy_eV_per_atom": -0.257, "structure_is_by_analogy": true}, {"formula": "Sc", "share_of_atoms": 0.03}], "energy_above_that_mixture_meV_per_atom": 64}, "structure": {"cell": {"a": 16.083, "b": 4.797, "c": 6.264, "beta": 109.2}, "sites": [["Sc", "4i", 0.0908, 0, 0.4412], ["Sc", "4i", 0.1599, 0, 0.9676], ["Sc", "4i", 0.3018, 0, 0.6969], ["Sc", "4i", 0.4769, 0, 0.2142], ["Ni", "2a", 0, 0, 0], ["Zn", "4i", 0.3196, 0, 0.2887]], "relaxed_in": "r²SCAN", "before_relaxation": {"source": "a calculated one from the Alexandria database", "space_group": "C2/m", "cell": {"a": 16.1, "b": 4.8, "c": 6.319, "beta": 109.46}, "sites": [["Sc", "4i", 0.0916, 0, 0.4376], ["Sc", "4i", 0.1587, 0, 0.9616], ["Sc", "4i", 0.3015, 0, 0.7008], ["Sc", "4i", 0.4771, 0, 0.2161], ["Ni", "2a", 0, 0, 0], ["Zn", "4i", 0.3186, 0, 0.2916]]}}, "run_times": {"relaxation_and_ground_state": ["The learned potential PET-OMat, first guess at the structure, which DFT may not use (11 atoms): 9 s on 4 vCPUs (Intel Xeon).", "r²SCAN single point, 2 runs (11 atoms): 19 s (200 k-points, light settings) and 24 s (48 k-points, spin-polarised) on 4 vCPUs (AMD EPYC).", "r²SCAN single point, 23 runs (spin-polarised): from 11 s (11 atoms, 240 k-points, light settings) to 3.1 min (22 atoms, 128 k-points, light settings) on 16 vCPUs, summing to 20 min.", "r²SCAN relaxation (11 atoms, 200 k-points, spin-polarised, 5 steps): 45 s on 16 vCPUs (AMD EPYC).", "r²SCAN single point with band energies (22 atoms, 216 k-points, bands at 154 k-points, spin-polarised): 95 s on 16 vCPUs (AMD EPYC).", "Together these used 6.1 vCPU-hours."]}}